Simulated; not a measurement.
{"formula": "BaCa4Pd2", "space_group": "Ima2", "property": "Bader charges", "method": {"name": "r²SCAN, with Bader's analysis of the density", "program": "our DFT code", "known_error": "In our tests on over 100 crystals, our DFT code's and VASP's mean charges of an element differed by 0.01 e in the median, and by about 0.3 e at most, in perchlorates, where our DFT code's match a calculation with all the electrons."}, "notes": ["Sites are numbered by element in the order of the structure's list, and are given only where an element's atoms differ by 0.05 e or more.", "A Bader charge is not an oxidation state: in a salt it's usually smaller, and in an alloy it also counts how the atoms share the space.", "Our own script averages the atoms' charges, and gives any maximum of the density on a bond between two like atoms of a non-metal or metalloid to those atoms.", "Electrons between the atoms, as in an electride, count as an atom's unless the density has a maximum there."], "structure": {"cell": {"a": 8.233, "b": 17.03, "c": 6.879}, "sites": [["Ba", "4b", 0.25, 0.1141, 0], ["Ca", "4b", 0.25, 0.5044, 0.0091], ["Ca", "4b", 0.25, 0.613, 0.5216], ["Ca", "8c", 0.0093, 0.6818, 0.9686], ["Pd", "4a", 0, 0, 0.2267], ["Pd", "4b", 0.25, 0.7385, 0.2342]], "relaxed_in": "r²SCAN", "starting_structure": "a calculated one from the Alexandria database"}, "values": {"mean_charges_e": {"Ba": 0.85, "Ca": 0.96, "Pd": -2.35}, "charges_of_unlike_sites_e": {"Ca1": 0.57, "Ca2": 1.24, "Ca3": 1.02, "Pd1": -2.32, "Pd2": -2.39}, "mean_basin_volumes_Å3": {"Ba": 39.4, "Ca": 25.0, "Pd": 50.9}}, "ground_state": {"method": "r²SCAN", "program": "our DFT code", "energy_above_hull_meV_per_atom": 83, "magnetic_order": "none"}, "run_times": {"this_property": ["Our DFT code, r²SCAN single point with Bader charges (14 atoms, 200 k-points): 34 s on 16 vCPUs (Intel Xeon)."]}}